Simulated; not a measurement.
{"formula": "Y3Rh2PdSn3", "space_group": "P-62m", "property": "optical response and colour of a metal", "method": {"name": "r²SCAN", "program": "dft", "known_error": "In our tests on 21 metals, its reflectance near 633 nm missed the measured one by 4 percentage points in the median, but by 19 to 28 in copper, TiN and AuAl₂, and in an earlier test by 38 in VN."}, "notes": ["The spectrum is that of independent particles, without local fields or spin–orbit coupling. The free electrons' damping isn't calculated, but taken as 0.1 eV. The transitions between bands are smeared by 0.1 eV, and their lifetimes, which would smooth peaks and dips, are left out.", "A reflectance is a flat surface's at normal incidence, and the colour is that of its mirror reflection in daylight. They and ε are means over polarisations. The film is free-standing and has that mean ε, and the sunlight is AM1.5G. The sphere is far smaller than the wavelength, and a value for a range is a mean over photon energy. The dip is the lowest clear local minimum from 390 to 750 nm, and its place is only rough.", "The lowest plasmon is taken as the first energy at which ε₁ rises through zero with an ε₂ under 2, or under 5 if that zero is sharp. The strongest peak of energy loss can lie far higher. Over 8 eV ε₁ often grazes zero, so the plasmon can be many eV wide, and another zero could have counted. Its energy hasn't been tested against measurement."], "structure": {"cell": {"a": 7.597, "c": 3.81}, "sites": [["Y", "3f", 0.405, 0, 0], ["Rh", "2d", "1/3", "2/3", 0.5], ["Pd", "1a", 0, 0, 0], ["Sn", "3g", 0.7328, 0, 0.5]], "relaxed_in": "r²SCAN", "starting_structure": "a calculated one from the Open Quantum Materials Database"}, "values": {"unscreened_plasma_energy_of_free_electrons_eV": 3.51, "least_unscreened_plasma_energy_over_polarisations_eV": 2.59, "polarisation_of_plasmon_and_onset": "along c", "lowest_plasmon_eV": 14.17, "interband_onset_eV": null, "reflectance_percent": {"450 nm": 43, "550 nm": 50, "633 nm": 53, "650 nm": 53}, "permittivity_at_633_nm": {"ε1": 4.0, "ε2": 20}, "dip_in_reflectance": {"wavelength_nm": 460, "reflectance_percent": 43}, "interband_ε2": {"0.5 eV": 25, "0.75 eV": 9.4, "1 eV": 19, "1.25 eV": 29, "1.5 eV": 25, "2 eV": 19, "3 eV": 17, "5 eV": 8.0}, "colour_CIELAB": {"L*": 76, "a*": 1, "b*": 6, "C*": 6}, "sunlight_absorbed_by_an_opaque_piece_percent": 48, "daylight_through_a_10_nm_film_percent": 25, "width_of_hyperbolic_range_eV": 0.0, "absorption_of_a_small_sphere_in_water_um2_per_um3": {"400 to 700 nm": 14, "700 to 1350 nm": 4.1}, "mean_interband_ε2_from_800_to_2500_nm": 21}, "ground_state": {"method": "r²SCAN", "program": "dft", "energy_above_hull_meV_per_atom": 22, "magnetic_order": "none"}, "notes_on_the_results": {"notes": ["The free electrons' plasma energy is 3.51 eV (2.6 across c and 4.8 along c). The plasmon is given for light polarised along c, where the crystal conducts best. That polarisation's ε₁ first rises through zero at 0.78 eV, but with an ε₂ of 23 that is too damped to count as a plasmon. The lowest zero that is sharp, or has little loss, is the plasmon at 14.17 eV.", "Up to 8 eV, the mean ε₂ of the transitions between bands has a local peak of 31 at 1.3 eV. For light polarised along c, the ε₂ of the transitions between bands is already over 1 at 0.3 eV, the lowest energy that is looked at, so no onset is given. A clear window, in which it stays under 1 just above the plasmon, is looked for only where the plasmon lies under 5 eV.", "At 633 nm, by axis, ε is 8.8 + 21i across c and −5.6 + 16i along c. Depending on the polarisation, it reflects 50% across c and 58% along c, a contrast of 7 points by the unrounded values.", "The absorption of a small sphere of it in water has no strong, clear peak between 0.5 and 5 eV, but rises to 64 μm² per μm³ by 5 eV. The sphere's plasmon needs ε₁ near −3.5 and a small ε₂.", "From 1.17 eV to 2.42 eV, ε₁ is negative for one polarisation and positive for another, and that is the widest of several such stretches. But to count as hyperbolic it has to be larger in size than ε₂ in both, and no such range is 0.05 eV wide. Within that stretch it comes nearest at 1.96 eV, where ε is 8.8 + 21i across c and −5.5 + 16i along c."]}, "run_times": {"this_property": ["r²SCAN single point with independent-particle optics (9 atoms, 432 k-points, 151 bands, k·p interpolation between the k-points): 2.3 min on 4 vCPUs (AMD EPYC)."]}}